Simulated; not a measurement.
{"material": "Mo₀.₅W₀.₅Se₂ on GaS", "family": "stacked monolayers of unlike semiconductors", "design": {"first": "GaS", "second": "Mo0.5W0.5Se2"}, "what": "The band offsets of one monolayer on another. The barrier for an electron is the second sheet's conduction edge less the first's, and for a hole the first's valence edge less the second's. Where a sheet's two faces are of different elements, the one named last faces the other sheet. A polar sheet's free structure may be given either way up. No sheet's stability was tested. Structures are Cartesian, in Å.", "method": "Each free sheet is relaxed in r²SCAN+rVV10 within its structure type, after a rough relaxation in PBEsol. Its band edges against the vacuum are HSE06's, with r²SCAN's shift by spin–orbit coupling. A slightly strained common cell, relaxed in r²SCAN+rVV10, adds the dipole that joining makes. It stands for a twisted or incommensurate stack, on which the spacing and binding depend. The sheets' mixing of states and screening of each other are left out, as are excitons, and an alloy is one ordered cell. All is in VASP, without spin polarisation.", "check_against_measurements": {"summary": "No barrier for electrons was scored against a measurement in this family. Five between dichalcogenides of Mo, W or Pt were missed by 0.07 eV on average (Baranowski 2017, Li 2021, Catanzaro 2023, Zhao 2024, Zhang 2025). The one that was found for another sheet, from MoS₂ into BN, is converted from two measurements for holes that disagree (Xing 2020, Huberich 2026), and the calculation is 1.3 eV under their mean. The barrier for holes failed its check, mostly through doubtful measurements that it missed by up to 2.8 eV, as from WSe₂ into SnS₂ (Zribi 2019). It was 0.4 to 0.5 eV too small into BN from three dichalcogenides (Ulstrup 2019, Sushko 2020, Magorrian 2022), and 0.4 too large from MoSe₂ into PbI₂ (Xiao 2020). From WS₂ into GaS it is 0.97 eV, against 0.58 for stoichiometric GaS and 0.92 for a sulphur-poor film (Lu 2021). The least change below is a guess from those misses. No binding energy was checked.", "properties": {"barrier for electrons": {"bar": "unchecked", "least_change_taken_as_resolved": "0.6 eV"}}, "failed": {"barrier for holes": "an error in a change of 1.12 eV, against a bar of 0.35 and 1.07 for predicting no change, mostly through three doubtful measurements among nine"}}, "caution": "Some of these results are doubtful; see the notes after them.", "first": {"name": "GaS", "formula": "GaS", "structure_type": "like GaSe, with pairs of bonded cations", "edges_against_the_facing_vacuum_eV": {"r2SCAN": {"valence": -6.477, "conduction": -3.628}, "HSE06": {"valence": -6.811, "conduction": -3.51}, "HSE06_with_spin_orbit_shift": {"valence": -6.807, "conduction": -3.509}}, "edges_in_this_cell's_zone": ["0.34 Å⁻¹ from Γ", "M"], "gap_eV": 3.297, "least_direct_gap_eV": 3.82, "vacuum_rise_from_far_to_facing_side_eV": 0.0, "before_relaxing": {"symbols": ["S", "Ga", "Ga", "S"], "cell": [[3.4958, 0.0, 0.0], [-1.7479, 3.027452, 0.0], [0.0, 0.0, 18.517846]], "positions": [[0.0, 2.018301, 7.0], [0.0, 0.0, 8.038923], [0.0, 0.0, 10.478923], [0.0, 2.018301, 11.517846]]}, "relaxed": {"symbols": ["S", "Ga", "Ga", "S"], "cell": [[3.574396, 0.0, 0.0], [-1.787198, 3.095518, 0.0], [0.0, 0.0, 18.595889]], "positions": [[-0.0, 2.063679, 7.0], [-0.0, 0.0, 8.078039], [-0.0, 0.0, 10.51785], [-0.0, 2.063679, 11.595889]]}}, "second": {"name": "Mo0.5W0.5Se2", "formula": "MoWSe4", "structure_type": "trigonal prisms, with the metals ordered in a 2×2 cell", "edges_against_the_facing_vacuum_eV": {"r2SCAN": {"valence": -5.431, "conduction": -3.841}, "HSE06": {"valence": -5.625, "conduction": -3.689}, "HSE06_with_spin_orbit_shift": {"valence": -5.459, "conduction": -3.7}}, "edges_in_this_cell's_zone": ["K", "K"], "gap_eV": 1.759, "least_direct_gap_eV": 1.759, "vacuum_rise_from_far_to_facing_side_eV": -0.0, "before_relaxing": {"symbols": ["Se", "Mo", "Se", "Se", "Mo", "Se", "Se", "W", "Se", "Se", "W", "Se"], "cell": [[6.7072, 0.0, 0.0], [-3.3536, 5.808606, 0.0], [0.0, 0.0, 17.349461]], "positions": [[-0.0, 1.936202, 7.0], [0.0, 0.0, 8.674731], [-0.0, 1.936202, 10.349461], [-1.6768, 4.840505, 7.0], [-1.6768, 2.904303, 8.674731], [-1.6768, 4.840505, 10.349461], [3.3536, 1.936202, 7.0], [3.3536, 0.0, 8.674731], [3.3536, 1.936202, 10.349461], [1.6768, 4.840505, 7.0], [1.6768, 2.904303, 8.674731], [1.6768, 4.840505, 10.349461]]}, "relaxed": {"symbols": ["Se", "Mo", "Se", "Se", "Mo", "Se", "Se", "W", "Se", "Se", "W", "Se"], "cell": [[6.614551, 0.000337, 0.0], [-3.306984, 5.727864, 0.0], [0.0, 0.0, 17.327171]], "positions": [[0.001063, 1.909902, 7.0], [0.004813, 0.002779, 8.663585], [0.001063, 1.909902, 10.327171], [-1.652429, 4.773834, 7.0], [-1.648679, 2.866711, 8.663585], [-1.652429, 4.773834, 10.327171], [3.306635, 1.909087, 7.002465], [-0.004978, 5.72499, 8.663585], [3.306635, 1.909087, 10.324706], [1.653143, 4.773019, 7.002465], [1.648514, 2.861058, 8.663585], [1.653143, 4.773019, 10.324706]]}}, "alignment": "type I, with both carriers lowest in Mo₀.₅W₀.₅Se₂", "barriers_from_first_into_second_eV": {"electron": -0.163, "hole": -1.375}, "stack": {"principal_strains": [[0.0133, 0.0133], [-0.0128, -0.0128]], "spacing_A": 3.526, "rigid_binding_meV_per_A2": 14.8, "rise_of_second_sheet_by_the_dipole_eV": 0.028, "before_relaxing": {"symbols": ["S", "Ga", "Ga", "S", "S", "Ga", "Ga", "S", "S", "Ga", "Ga", "S", "S", "Ga", "Ga", "S", "S", "Ga", "Ga", "S", "S", "Ga", "Ga", "S", "S", "Ga", "Ga", "S", "S", "Ga", "Ga", "S", "S", "Ga", "Ga", "S", "S", "Ga", "Ga", "S", "S", "Ga", "Ga", "S", "S", "Ga", "Ga", "S", "S", "Ga", "Ga", "S", "Se", "Mo", "Se", "Se", "Mo", "Se", "Se", "W", "Se", "Se", "W", "Se", "Se", "Mo", "Se", "Se", "Mo", "Se", "Se", "W", "Se", "Se", "W", "Se", "Se", "Mo", "Se", "Se", "Mo", "Se", "Se", "W", "Se", "Se", "W", "Se", "Se", "Mo", "Se", "Se", "Mo", "Se", "Se", "W", "Se", "Se", "W", "Se"], "cell": [[13.059501, 0.0, 0.0], [-6.52916, 11.309519, 0.0], [0.0, 0.0, 25.26206]], "positions": [[-1.506396, 8.989617, 7.0], [-3.013186, 10.439556, 8.078039], [-3.013186, 10.439556, 10.51785], [-1.506396, 8.989617, 11.595889], [2.009578, 8.119654, 7.0], [0.502788, 9.569593, 8.078039], [0.502788, 9.569593, 10.51785], [2.009578, 8.119654, 11.595889], [5.525552, 7.249691, 7.0], [4.018762, 8.69963, 8.078039], [4.018762, 8.69963, 10.51785], [5.525552, 7.249691, 11.595889], [9.041526, 6.379728, 7.0], [7.534736, 7.829667, 8.078039], [7.534736, 7.829667, 10.51785], [9.041526, 6.379728, 11.595889], [-0.502001, 5.509765, 7.0], [-2.008791, 6.959704, 8.078039], [-2.008791, 6.959704, 10.51785], [-0.502001, 5.509765, 11.595889], [3.013974, 4.639802, 7.0], [1.507183, 6.089741, 8.078039], [1.507183, 6.089741, 10.51785], [3.013974, 4.639802, 11.595889], [6.529948, 3.769839, 7.0], [5.023158, 5.219778, 8.078039], [5.023158, 5.219778, 10.51785], [6.529948, 3.769839, 11.595889], [10.045922, 2.899876, 7.0], [8.539132, 4.349815, 8.078039], [8.539132, 4.349815, 10.51785], [10.045922, 2.899876, 11.595889], [0.502395, 2.029913, 7.0], [-1.004395, 3.479852, 8.078039], [-1.004395, 3.479852, 10.51785], [0.502395, 2.029913, 11.595889], [4.018369, 1.15995, 7.0], [2.511579, 2.609889, 8.078039], [2.511579, 2.609889, 10.51785], [4.018369, 1.15995, 11.595889], [7.534343, 0.289987, 7.0], [6.027553, 1.739926, 8.078039], [6.027553, 1.739926, 10.51785], [7.534343, 0.289987, 11.595889], [4.521157, 10.729543, 7.0], [9.543527, 0.869963, 8.078039], [9.543527, 0.869963, 10.51785], [4.521157, 10.729543, 11.595889], [-5.02237, 9.85958, 7.0], [0.0, 0.0, 8.078039], [0.0, 0.0, 10.51785], [-5.02237, 9.85958, 11.595889], [3.574119, 3.939289, 18.26206], [3.570419, 5.822016, 16.598475], [3.574119, 3.939289, 14.934889], [5.206409, 1.111909, 18.26206], [5.202709, 2.994636, 16.598475], [5.206409, 1.111909, 14.934889], [0.310925, 3.94026, 18.259595], [3.580077, 0.173003, 16.598475], [0.310925, 3.94026, 14.937354], [1.943215, 1.11288, 18.259595], [1.947787, 3.000383, 16.598475], [1.943215, 1.11288, 14.937354], [0.309539, 9.594048, 18.26206], [0.305839, 11.476775, 16.598475], [0.309539, 9.594048, 14.934889], [1.941829, 6.766669, 18.26206], [1.938129, 8.649396, 16.598475], [1.941829, 6.766669, 14.934889], [-2.953655, 9.595019, 18.259595], [0.315497, 5.827763, 16.598475], [-2.953655, 9.595019, 14.937354], [-1.321365, 6.767639, 18.259595], [-1.316793, 8.655142, 16.598475], [-1.321365, 6.767639, 14.937354], [10.103869, 3.939289, 18.26206], [10.10017, 5.822016, 16.598475], [10.103869, 3.939289, 14.934889], [11.736159, 1.111909, 18.26206], [11.73246, 2.994636, 16.598475], [11.736159, 1.111909, 14.934889], [6.840676, 3.94026, 18.259595], [10.109828, 0.173003, 16.598475], [6.840676, 3.94026, 14.937354], [8.472966, 1.11288, 18.259595], [8.477538, 3.000383, 16.598475], [8.472966, 1.11288, 14.937354], [6.839289, 9.594048, 18.26206], [6.83559, 11.476775, 16.598475], [6.839289, 9.594048, 14.934889], [8.471579, 6.766669, 18.26206], [8.46788, 8.649396, 16.598475], [8.471579, 6.766669, 14.934889], [3.576096, 9.595019, 18.259595], [6.845248, 5.827763, 16.598475], [3.576096, 9.595019, 14.937354], [5.208386, 6.767639, 18.259595], [5.212958, 8.655142, 16.598475], [5.208386, 6.767639, 14.937354]]}, "relaxed": {"symbols": ["S", "Ga", "Ga", "S", "S", "Ga", "Ga", "S", "S", "Ga", "Ga", "S", "S", "Ga", "Ga", "S", "S", "Ga", "Ga", "S", "S", "Ga", "Ga", "S", "S", "Ga", "Ga", "S", "S", "Ga", "Ga", "S", "S", "Ga", "Ga", "S", "S", "Ga", "Ga", "S", "S", "Ga", "Ga", "S", "S", "Ga", "Ga", "S", "S", "Ga", "Ga", "S", "Se", "Mo", "Se", "Se", "Mo", "Se", "Se", "W", "Se", "Se", "W", "Se", "Se", "Mo", "Se", "Se", "Mo", "Se", "Se", "W", "Se", "Se", "W", "Se", "Se", "Mo", "Se", "Se", "Mo", "Se", "Se", "W", "Se", "Se", "W", "Se", "Se", "Mo", "Se", "Se", "Mo", "Se", "Se", "W", "Se", "Se", "W", "Se"], "cell": [[13.059501, 0.0, 0.0], [-6.52916, 11.309519, 0.0], [0.0, 0.0, 25.440705]], "positions": [[-1.50574, 8.986844, 7.000789], [-3.010881, 10.438022, 8.057193], [-3.009833, 10.438102, 10.501007], [-1.503887, 8.986638, 11.560896], [2.006917, 8.121105, 7.001029], [0.502551, 9.569448, 8.059879], [0.50267, 9.568346, 10.50104], [2.009396, 8.125001, 11.558299], [5.525326, 7.249299, 7.002066], [4.016388, 8.700201, 8.056733], [4.016202, 8.702607, 10.499345], [5.530653, 7.2533, 11.543293], [9.042499, 6.383673, 7.001388], [7.534496, 7.833465, 8.056833], [7.538943, 7.833835, 10.496681], [9.046926, 6.377107, 11.543388], [-0.49967, 5.511338, 7.00148], [-2.007614, 6.960175, 8.059558], [-2.003721, 6.96146, 10.500358], [-0.499515, 5.509365, 11.558792], [3.009627, 4.638376, 7.001375], [1.506493, 6.09104, 8.059787], [1.504388, 6.092998, 10.500706], [3.009425, 4.645142, 11.548258], [6.529633, 3.769702, 7.001434], [5.019412, 5.218775, 8.054788], [5.020719, 5.221559, 10.492822], [6.525706, 3.768633, 11.537334], [10.045473, 2.900368, 7.001724], [8.539238, 4.352955, 8.054923], [8.540733, 4.347424, 10.493381], [10.042625, 2.893973, 11.552517], [0.501246, 2.028734, 7.000445], [-1.003923, 3.481951, 8.057424], [-1.00408, 3.48113, 10.501784], [0.500706, 2.030308, 11.560626], [4.019284, 1.16023, 7.00098], [2.509352, 2.60747, 8.057808], [2.507217, 2.609001, 10.500149], [4.0142, 1.16118, 11.555191], [7.537726, 0.287919, 7.000441], [6.030205, 1.73718, 8.05537], [6.025183, 1.736029, 10.49502], [7.531282, 0.286929, 11.554567], [4.523664, 10.729934, 7.0], [9.546293, 0.868845, 8.057584], [9.54339, 0.865887, 10.499738], [4.523974, 10.730141, 11.558801], [-5.022573, 9.861939, 7.000055], [0.000383, 0.000257, 8.057868], [0.000845, 0.001183, 10.50128], [-5.017186, 9.860503, 11.556386], [3.574132, 3.937267, 18.438727], [3.568507, 5.8179, 16.761576], [3.581101, 3.934069, 15.082973], [5.209165, 1.107965, 18.435961], [5.205482, 2.99219, 16.763736], [5.215079, 1.113044, 15.078167], [0.309117, 3.939275, 18.430694], [3.580942, 0.173449, 16.754186], [0.310053, 3.939706, 15.07569], [1.94174, 1.110849, 18.430616], [1.947874, 2.998422, 16.755268], [1.944371, 1.111461, 15.075159], [0.311399, 9.594268, 18.432824], [6.839045, 0.166289, 16.754892], [0.311895, 9.593712, 15.069766], [1.940049, 6.765549, 18.434959], [1.936734, 8.646674, 16.75385], [1.942887, 6.760549, 15.075758], [-2.954284, 9.595756, 18.431407], [0.312956, 5.827082, 16.754158], [-2.958073, 9.596206, 15.076249], [-1.321667, 6.769468, 18.431586], [-1.317477, 8.657404, 16.752791], [-1.326105, 6.770979, 15.076201], [10.108656, 3.941815, 18.437753], [-2.959802, 5.826089, 16.759715], [10.104213, 3.947793, 15.080924], [11.737934, 1.111385, 18.432703], [-1.326582, 2.995402, 16.754433], [11.736452, 1.113831, 15.071953], [6.841091, 3.938185, 18.439851], [10.110296, 0.172025, 16.754308], [6.843263, 3.942141, 15.094585], [8.473954, 1.109724, 18.433741], [8.481391, 3.001687, 16.762823], [8.476421, 1.117274, 15.07976], [6.838996, 9.59736, 18.435894], [0.304825, 0.167437, 16.752641], [6.833792, 9.590622, 15.077633], [8.473857, 6.769918, 18.440705], [-4.593855, 8.65242, 16.759129], [8.465832, 6.770848, 15.086939], [3.57203, 9.594357, 18.432008], [6.843668, 5.828794, 16.767742], [3.572216, 9.590085, 15.077504], [5.20372, 6.7674, 18.439147], [5.209645, 8.653948, 16.759811], [5.20411, 6.761064, 15.090876]]}}, "notes_on_the_results": {"warnings": ["One barrier is too near zero for this method to settle the type of alignment."]}, "run_times": ["r²SCAN+rVV10 relaxation of a free sheet in VASP, on 9×9 k-points (4 atoms): 364 s on 16 vCPUs (AMD EPYC).", "r²SCAN and HSE06 bands of a free sheet in VASP, on 18×18 k-points (4 atoms): 616 s on 16 vCPUs (AMD EPYC).", "r²SCAN bands of a free sheet with spin–orbit coupling in VASP, on 36×36 k-points (4 atoms): 1,015 s on 16 vCPUs (AMD EPYC).", "r²SCAN+rVV10 relaxation of a free sheet in VASP, on 5×5 k-points (12 atoms): 2,702 s on 16 vCPUs (Intel Xeon).", "r²SCAN and HSE06 bands of a free sheet in VASP, on 6×6 k-points (12 atoms): 463 s on 60 vCPUs (Intel Xeon).", "r²SCAN bands of a free sheet with spin–orbit coupling in VASP, on 6×6 k-points (12 atoms): 241 s on 60 vCPUs (Intel Xeon).", "r²SCAN+rVV10 search for the stack's spacing in VASP, on 2×2 k-points (100 atoms): 2,724 s on 60 vCPUs (Intel Xeon).", "r²SCAN+rVV10 relaxation of the stack in VASP, on 2×2 k-points (100 atoms): 3,728 s on 60 vCPUs (AMD EPYC).", "r²SCAN+rVV10 energy and dipole of the stack in VASP, on 2×2 k-points (100 atoms): 10,516 s on 60 vCPUs (AMD EPYC).", "r²SCAN+rVV10 energy and dipole of the stack's lower sheet in VASP, on 2×2 k-points (52 atoms): 660 s on 60 vCPUs (AMD EPYC).", "r²SCAN+rVV10 energy and dipole of the stack's upper sheet in VASP, on 2×2 k-points (48 atoms): 718 s on 60 vCPUs (AMD EPYC)."]}